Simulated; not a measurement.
{"fragment": "SiH3OC(CH3)(CHC(CH3)(O))", "formula": "SiC5H10O2", "face": "CsCl-type RuSi(110)", "about": "Part of a network of reactions for the thermal atomic layer deposition of RuSi on itself. The slab was cut from the crystal at rev-vdW-DF2's lattice (a = 2.931 Å), and is 6.3 Å thick, with its lowest 50% of atoms held and Ru and Si outermost. In rev-vdW-DF2 it had the lowest surface energy of 8 endings of 5 low-index faces that aren't polar, each in its smallest cell, at chemical potentials midway between those of the film's equilibria with its two neighbouring solids. In rev-vdW-DF2's tests of this slab with Cl, CO and an adatom, a finer k-mesh than the energies' moved an energy of adsorption by up to 0.03 eV (1.5%), a wider cell (where the site was the same) by 0.02 eV (1.1%), and more held layers by 0.04 eV (2.2%), where the percentages are of those energies' mean size. The film is taken to be this form of the crystal, though it may grow in another, or be amorphous.", "method": "Plane-wave PAW DFT. rev-vdW-DF2 made the structures and vibrations, from starts that learned potentials proposed, and r²SCAN+rVV10, optB88-vdW and RPBE are single points on those structures. optB88-vdW is close kin to rev-vdW-DF2, so their agreement shows little, and RPBE has no dispersion, so it binds large fragments too weakly. A star marks what is adsorbed. Each fragment is alone in its cell on a clean face, where a film that grows is crowded and rough. Energies are electronic, with no zero-point energy unless they say so. The slab is Ru32Si32, with its lowest 32 atoms held, in a cell of 0.97 nm² by 22.5 Å, with a dipole correction. Its k-mesh is 2×2 shifted for structures and 3×3 for energies, which are extrapolated from a Gaussian smearing of 0.2 eV. Each energy had a search for lower electronic states. rev-vdW-DF2's also tested for a magnet, and the other methods have spin only where it found one. Free molecules and solids were relaxed in rev-vdW-DF2 too, in cells and meshes of their own, and each method has one cutoff for them and the slab. Atoms count as bonded within 1.22 times the sum of their covalent radii plus 0.1 Å, and hollows of different stacking aren't told apart. Wavenumbers are with the slab held still, so by the reduced mass the stretch of a bond to one of its atoms is too low, by up to about half where that atom is much the lighter.", "search": "The learned potential PET-MAD relaxed 112 starts, which were made by bringing the free molecule down onto the face, and as that could put its centre on the slab, 72 more that were docked. It then tried 96 changes to the lowest. Another learned potential relaxed 144 more starts. DFT relaxed 5 of the proposed structures.", "known_errors": ["Against 9 binding energies of H, O and small molecules on Ru, Rh and Ir, derived from measurements, the mean absolute error was 0.33 eV (29% of the mean size) in rev-vdW-DF2, 0.49 (43%) in r²SCAN+rVV10, 0.33 (29%) in optB88-vdW and 0.29 (25%) in RPBE. In rev-vdW-DF2, all of them were too strong. RPBE's error is mostly that of NH₃ and two alkanes, which it binds too weakly or not at all. In rev-vdW-DF2, 7 differences between them of over 0.2 eV (0.61 on average) were 25% off, and 100% had the right sign. So rev-vdW-DF2 missed our pass mark (0.2 eV and 25%, with differences under 50% off and 85% right in sign). Trends between faces are barely tested. No measured case had a halogen, a precursor or a large ligand, or was on Mo or a compound.", "A random 75 early fragments were searched again, about three times as hard and from another seed. In rev-vdW-DF2 that found a state over 0.1 eV lower (3% of a mean formation energy) in 6 of them, by at most 0.8 eV. The larger ones among them had had about 50 to 65 starts on PET-MAD, where later ones have 112."], "first_starts_that_became_something_else_on_PET-MAD": {"SiH2OC(CH3)(CHC(CH3)(O))* + H*": 50}, "adsorption_energy_eV": {"reaction": "SiH3OC(CH3)(CHC(CH3)(O))(g) → SiH3OC(CH3)(CHC(CH3)(O))*", "rev-vdW-DF2": -2.21, "r²SCAN+rVV10": -2.38, "optB88-vdW": -2.08, "RPBE": -0.24, "range": "2.14 eV, 124% of their mean size (0.30 eV without RPBE)", "signs": "agree"}, "formation_energy_eV": {"reaction": "5 CH4(g) + 2 H2O(g) + SiH4(g) → SiH3OC(CH3)(CHC(CH3)(O))* + 9 H2(g)", "rev-vdW-DF2": 2.93, "r²SCAN+rVV10": 3.45, "optB88-vdW": 2.92, "RPBE": 5.97, "range": "3.05 eV, 80% of their mean size (0.53 eV without RPBE)", "signs": "agree"}, "desorption": {"about": "Whole, by detailed balance with an ideal gas, assuming that every collision sticks with no barrier, on 15 sites a nm². It may react sooner. The adsorbate's atoms vibrate harmonically on a rigid slab, with imaginary modes and those under 50 cm⁻¹ raised to that, which understates the entropy of what is loosely bound.", "°C": [200, 300, 400], "rev-vdW-DF2_zero_point_change_on_adsorbing_eV": -0.07, "free_energy_of_adsorption_at_10_Pa_eV": {"rev-vdW-DF2": [-0.66, -0.33, 0.01], "r²SCAN+rVV10": [-0.83, -0.49, -0.16], "optB88-vdW": [-0.53, -0.2, 0.14]}, "log10_rate_constant_per_s": {"rev-vdW-DF2": [-3.2, 0.9, 3.8], "r²SCAN+rVV10": [-5.0, -0.5, 2.6], "optB88-vdW": [-1.8, 2.1, 4.8], "range": [3.2, 2.6, 2.2]}, "unbound_at_this_structure_or_too_weakly_bound_for_a_rate_in": ["RPBE"]}, "in_rev-vdW-DF2": {"bonded": "C to 1 Ru and 1 Si; O to 1 Si; C to 1 Ru; Si to 2 Ru and 1 Si; H to 1 Ru (×2)", "bonds_to_the_slab_Å": {"C5–Ru(s)": [2.26], "C5–Si(s)": [2.42], "O6–Si(s)": [1.7], "C7–Ru(s)": [2.36], "Si15–Ru(s)": [2.37, 2.42], "Si15–Si(s)": [2.83], "H16–Ru(s)": [1.69], "H18–Ru(s)": [1.67]}, "own_bonds_Å": {"C1–C5": 1.52, "C5–O6": 1.44, "C5–C7": 1.51, "C7–C9": 1.4, "C9–C10": 1.5, "C9–O14": 1.34, "O14–Si15": 1.72, "Si15–H16": 1.81, "Si15–H17": 1.49, "Si15–H18": 1.85}, "bader_charge_e": -0.79, "bader_charges_e": {"C1": 0.04, "C5": 0.31, "O6": -1.28, "C7": -0.1, "C9": 0.57, "C10": 0.02, "O14": -1.37, "Si15": 2.08}, "work_function_eV": {"clean": 5.14, "with_it": 4.37}, "d_band_centre_of_the_bonded_atoms_when_clean_eV": -1.33, "largest_move_of_a_slab_atom_Å": 0.51, "wavenumbers_cm-1": "97 114 131 154 175 201 210 212 245 251 294 327 340 370 397 414 428 483 528 578 594 616 658 761 767 789 817 849 895 945 993 1004 1015 1061 1143 1181 1309 1341 1352 1404 1414 1421 1423 1480 1718 1790 2156 2896 2929 2982 3007 3030 3044 3051", "poses_and_their_eV_above_it_on_the_structures_mesh": [["C to 1 Ru and 1 Si; O to 1 Si; C to 1 Ru; Si to 2 Ru and 1 Si; H to 1 Ru (×2)", 0.0], ["O to 1 Si; C to 1 Ru (×2); Si to 2 Ru and 1 Si; H to 1 Ru (×2)", 0.09], ["O to 1 Ru; C to 1 Ru; Si to 2 Ru and 1 Si; H to 1 Ru (×2)", 0.16]], "structure_Å": "C1 0.00 0.00 3.12; H2 -0.98 -0.46 2.95; H3 0.00 0.48 4.12; H4 0.77 -0.78 3.10; C5 0.27 1.06 2.07; O6 -0.78 2.05 2.11; C7 1.53 1.87 2.24; H8 1.34 2.89 2.58; C9 2.79 1.39 2.62; C10 3.81 2.27 3.26; H11 3.58 3.33 3.12; H12 3.82 2.04 4.34; H13 4.83 2.07 2.88; O14 3.03 0.08 2.63; Si15 4.27 -0.89 1.92; H16 3.27 -2.39 1.71; H17 4.98 -1.44 3.11; H18 5.58 0.39 1.65; Si(s) -0.83 2.52 0.48; Ru(s) 0.20 0.21 -0.02; Ru(s) 1.93 2.48 -0.01; Si(s) 2.67 0.10 -0.19; Ru(s) 3.54 -2.25 0.05; Ru(s) 5.28 0.12 0.03"}, "run_times": ["a search for a fragment's poses with the learned potential PET-MAD (82 atoms): 934 s on 16 vCPUs (AMD EPYC).", "relaxations with a learned potential, and not DFT (82 atoms): 41 s on one shared H100.", "rev-vdW-DF2 relaxation of a slab, 6 runs (64 to 82 atoms): 22 to 248 s each on 16 vCPUs (AMD EPYC, Intel Xeon).", "rev-vdW-DF2 single point on a slab, with a search for lower electronic states, 4 runs (64 to 82 atoms): 13 to 335 s each on 16 vCPUs (AMD EPYC, Intel Xeon).", "r²SCAN+rVV10 single point on a slab, with a search for lower electronic states, 2 runs (64 to 82 atoms): 57 to 139 s each on 16 vCPUs (AMD EPYC).", "optB88-vdW single point on a slab, with a search for lower electronic states, 2 runs (64 to 82 atoms): 25 to 30 s each on 16 vCPUs (AMD EPYC).", "RPBE single point on a slab, with a search for lower electronic states, 2 runs (64 to 82 atoms): 15 to 84 s each on 16 vCPUs (AMD EPYC, Intel Xeon).", "rev-vdW-DF2 force constants of an adsorbate by finite differences in the DFT code, 3 runs (82 atoms): 372 to 764 s each on 16 vCPUs (AMD EPYC, Intel Xeon)."]}